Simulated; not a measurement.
{"formula": "Al2GeS", "space_group": "I-42d", "property": "vacancy", "of": {"defect": "S vacancy", "charge": 0}, "method": {"name": "r²SCAN supercell, relaxed in a fixed cell", "program": "dft", "known_error": "In 25 pure metals the vacancy's energy was 0.3 eV from the measured one on average and up to 1.1 eV off, and five vacancies other than O's in compounds with a gap were 0.2 to 1.1 eV too low; no alloy or metallic compound was checked, and of magnetic compounds only two oxides, whose O vacancies were 0.3 and 0.9 eV too high."}, "notes": ["It is in a supercell of 64 atoms that repeats every 11.1 Å.", "In the compound the chemical potential of S is at most its element's, and wherever it is lower, the vacancy costs less by as much.", "Only the neutral defect was calculated, though in a crystal with a gap a charged one may cost less.", "The remaining notes are on the crystal's structure and ground state.", "The gap in r²SCAN is typically 20 to 30% too narrow, by our tests."], "values": {"formation_energy_with_its_atom_put_in_its_element_eV": 4.31, "the_same_with_no_atom_moved_eV": 4.54, "element_as": "orthorhombic S₈ (space group Fddd)", "change_of_net_moment_muB": 0.0}, "structure": {"cell": {"a": 5.563, "c": 11.317}, "sites": [["Al", "8d", 0.2485, 0.25, 0.125], ["Ge", "4a", 0, 0, 0], ["S", "4b", 0, 0, 0.5]], "relaxed_in": "r²SCAN", "starting_structure": "a calculated one from the Alexandria database"}, "ground_state": {"method": "r²SCAN", "program": "dft", "energy_above_hull_meV_per_atom": 41, "magnetic_order": "none"}, "notes_on_the_results": {"notes": ["Relaxing moves the nearest atoms: 4 Al by 0.21 Å inwards. The distances that shorten by 0.4 Å or more, to under 3.6 Å, are 2 Al–Al from 3.95 to 3.50 Å.", "The crystal's gap in r²SCAN is 1.49 eV, and the vacancy leaves no level deep in it, and no free electrons or holes. Its filled levels lie in the valence band or near it, so any electrons that it frees lie that low, which doesn't rule out a deep donor.", "A learned potential (PET-OMat) gave DFT its first guess, and found no other low minimum by pushing the atoms around this vacancy."]}, "run_times": {"this_property": ["The learned potential PET-OMat, relaxations of a supercell with a vacancy (63 atoms, 1 defect position): 32 s on 16 vCPUs (AMD EPYC).", "r²SCAN relaxation in a fixed cell (63 atoms, 9 k-points, 5 steps): 21 s on 16 vCPUs (AMD EPYC).", "r²SCAN relaxation in a fixed cell (64 atoms, 9 k-points, 4 steps): 4 s on one H100 GPU.", "r²SCAN single point, 6 runs: from 6 s (8 atoms, 72 k-points) to 51 s (63 atoms, 9 k-points, spin-polarised) on 4 vCPUs, summing to 3.1 min.", "Together these used 26 vCPU-minutes and 4 s of an H100.", "Its runs, timed or not, include those on the perfect crystal, but not any shared ones behind its element's energy."]}}